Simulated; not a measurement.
{"formula": "VP3", "space_group": "Imm2", "property": "orbital make-up of the electronic states", "method": {"name": "r²SCAN, with Löwdin's projections of the states", "program": "our DFT code", "known_error": "In our tests on 61 crystals, our DFT code and VASP agreed within 0.05 eV on a centre and 1 point on a share nine times in ten, but another choice of orbitals often changes a share by 10 to 60% of itself, and typically moves a centre by 0.1 eV, or by 0.3 for an early metal's d and 0.7 for a metal's p."}, "notes": ["Our DFT code projects the states on free atoms' orbitals, made orthogonal by Löwdin's method, and our own script averages over energy, so counts and shares are approximate.", "A shell's centre is the mean energy of the middle 80% of its filled states, over all its element's atoms, and its marks are the means around their 10% and 90% points. Its count includes its share of the bonds, so a formally empty shell has one too.", "Energies are from the Fermi level, and states are counted down to −17 eV. A shell may have gaps between its marks, so its centre is a mean and needn't be a level. Weight in a distant band can pull a mark far out, and the centre too.", "Densities of states are of both spins, and are converged to about 5%, except beside narrow peaks and in dips. Those at the Fermi level are averaged over about 0.1 eV, so beside a steep edge they take in its tail.", "The rest of the states lies in shells that aren't named, such as most elements' outer s, or in no orbital, as between the atoms. Most metals' empty p shells aren't projected on, so their neighbours' counts and shares take in part of that weight."], "caution": "The crystal's structure or ground state is in some doubt; see the notes after the results.", "structure": {"cell": {"a": 3.13, "b": 7.501, "c": 4.828}, "sites": [["V", "2a", 0, 0, 0], ["P", "2b", 0, 0.5, 0.1306], ["P", "4d", 0, 0.3152, 0.7926]], "relaxed_in": "r²SCAN", "starting_structure": "a calculated one from the Alexandria database"}, "values": {"filled_shells": {"V 3d": {"electrons_per_atom": 4.1, "centre_eV": -2.26, "lower_mark_eV": -6.2, "upper_mark_eV": -0.6}, "P 3p": {"electrons_per_atom": 3.4, "centre_eV": -4.4, "lower_mark_eV": -10.2, "upper_mark_eV": -1.5}}, "states_at_the_fermi_level_per_eV_per_atom": 0.071, "mean_states_per_eV_per_atom_in_ranges_from_the_fermi_level": {"−1.5 to 0 eV": 0.46, "−0.3 to 0 eV": 0.23, "0 to 0.3 eV": 0.073, "0 to 1.5 eV": 0.38}, "shares_at_the_fermi_level_percent": {"V 3d": 72, "P 3p": 19, "the rest": 9}, "states_at_the_fermi_level_per_eV_per_atom_of_its_element": {"V 3d": 0.2, "P 3p": 0.018}}, "ground_state": {"method": "r²SCAN", "program": "our DFT code", "energy_above_hull_meV_per_atom": 134, "magnetic_order": "none"}, "notes_on_the_results": {"notes": ["Within 1.5 eV of the Fermi level the density of states, per eV and atom and averaged over about 0.1 eV, is highest (0.83) at −1.10 eV. Within 1.5 eV of the Fermi level it is lowest (0.054) at +0.10 eV.", "The remaining notes are on the crystal's structure and ground state.", "The ground state's bands, in r²SCAN, touch or overlap only slightly, and that functional can close a real gap."]}, "run_times": {"this_property": ["Our DFT code, r²SCAN single point with density of states (4 atoms, 13×13×13 k-mesh, 25×25×25 k-mesh for the density of states): 22 s on 16 vCPUs (AMD EPYC)."]}}